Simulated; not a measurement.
{"formula": "BaCa10Mg2", "space_group": "Fmmm", "property": "Bader charges", "method": {"name": "r²SCAN, with Bader's analysis of the density", "program": "our DFT code", "known_error": "In our tests on over 100 crystals, our DFT code's and VASP's mean charges of an element differed by 0.01 e in the median, and by about 0.3 e at most, in perchlorates, where our DFT code's match a calculation with all the electrons."}, "notes": ["A Bader charge is not an oxidation state: in a salt it's usually smaller, and in an alloy it also counts how the atoms share the space.", "Our own script averages the atoms' charges, and gives any maximum of the density on a bond between two like atoms of a non-metal or metalloid to those atoms.", "Electrons between the atoms, as in an electride, count as an atom's unless the density has a maximum there."], "caution": "Some of these results are doubtful; see the notes after them.", "structure": {"cell": {"a": 7.056, "b": 17.497, "c": 17.942}, "sites": [["Ba", "4a", 0, 0, 0], ["Ca", "8e", 0.25, 0.25, 0], ["Ca", "16m", 0, 0.1037, 0.3857], ["Ca", "16m", 0, 0.1687, 0.182], ["Mg", "8d", 0.25, 0, 0.25]], "relaxed_in": "r²SCAN", "starting_structure": "a calculated one from the Alexandria database"}, "values": {"mean_charges_e": {"Ba": 1.02, "Ca": null, "Mg": -2.05}, "mean_basin_volumes_Å3": {"Ba": 41.8, "Ca": 33.7, "Mg": 66.2}, "electrons_outside_the_atoms_per_formula_unit": null}, "ground_state": {"method": "r²SCAN", "program": "our DFT code", "energy_above_hull_meV_per_atom": 65, "magnetic_order": "none"}, "notes_on_the_results": {"notes": ["The density has maxima away from the nuclei, whose 2.30 electrons per formula unit belong to no atom.", "Some are so faint that a small change of the density could remove them. Ca has +0.54 e with them and about +0.31 without, so its charge is not settled.", "The basins leave out 8% of the cell, where the density is under 0.001 electrons per bohr³ or belongs to no atom."]}, "run_times": {"this_property": ["Our DFT code, r²SCAN single point with Bader charges (13 atoms, 160 k-points, spin-polarised): 1.9 min on 16 vCPUs (AMD EPYC)."]}}